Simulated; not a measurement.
{"formula": "RbAuF6", "space_group": "R-3m", "property": "band gap", "method": {"name": "HSE06, without phonons or spin–orbit coupling, but for the values that name the coupling", "program": "dft", "known_error": "In our one test on a compound with trivalent Cu, Ag or Au, the mixed-valent AgO, HSE06's gap was a few tenths of an eV narrower than the measured one, though it often overstates other metals' gaps between d levels."}, "notes": ["If this gap lies between the filled and the empty d levels of Au, excitations within that shell can absorb light far below it.", "The change that spin–orbit coupling makes to the gap is from HSE06 made self-consistent with it.", "Coordinates of k are in the reciprocal axes of the conventional cell."], "caution": "The crystal's structure or ground state is in some doubt; see the notes after the results.", "structure": {"cell": {"a": 7.774, "c": 7.549}, "sites": [["Rb", "3a", 0, 0, 0], ["Au", "3b", 0, 0, 0.5], ["F", "18h", 0.1137, 0.8863, 0.6512]], "relaxed_in": "r²SCAN", "starting_structure": "a calculated one from the Alexandria database"}, "values": {"band_gap_eV": 4.48, "gap_type": "direct", "valence_top_at": "zone-boundary point k = (0.5, 0.5, 0)", "conduction_bottom_at": "zone-boundary point k = (0.5, 0.5, 0)", "least_direct_gap_eV": 4.48, "band_gap_with_spin_orbit_eV": 4.44, "gap_type_with_spin_orbit": "indirect, but nearly direct", "least_direct_gap_with_spin_orbit_eV": 4.45}, "ground_state": {"method": "r²SCAN", "program": "dft", "energy_above_hull_meV_per_atom": 6, "band_gap_eV": 2.83, "band_gap_with_spin_orbit_eV": 2.78, "magnetic_order": "none"}, "notes_on_the_results": {"notes": ["In hindsight, the test on AgO probably shows no error of HSE06's.", "The remaining notes are on the crystal's structure and ground state.", "The crystal lies 6 meV per atom above another structure of this formula, one from our own calculations in space group R-3."]}, "run_times": {"this_property": ["HSE06 single point with band energies, 2 runs (8 atoms, bands at 2 k-points): 8 s (54 k-points) and 16 s (108 k-points) on 16 vCPUs.", "HSE06+SOC single point with band energies (8 atoms, 54 k-points, bands at 2 k-points): 39 s on 16 vCPUs (AMD EPYC).", "Together these used 17 vCPU-minutes."]}}